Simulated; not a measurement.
{"formula": "Gd2Mo2O7", "space_group": "I4_1/a", "property": "a calculation that gave no result", "of": {"calculation": "the phonons' Boltzmann equation", "settings": {"functional": "r2SCAN+U", "temperature": 300, "grain": 100}}, "method": {"name": "the phonons' Boltzmann equation, for the crystal as relaxed in r²SCAN+U (U = 2.7 eV on Mo)", "program": "dft"}, "notes": ["The remaining notes are on the crystal's structure and ground state.", "The gap in r²SCAN+U may be too narrow, but a U on Mo or W can also open a gap in a crystal that is really a metal.", "r²SCAN+U can choose the wrong magnetic order, or give one to a crystal that really has none.", "With a U, an order of the d orbitals can distort a crystal far more than it really does."], "structure": {"origin_choice": 2, "cell": {"a": 7.346, "c": 10.361}, "sites": [["Gd", "8c", 0, 0, 0], ["Mo", "8d", 0, 0, 0.5], ["O", "4a", 0, 0.25, 0.125], ["O", "8e", 0, 0.25, 0.4153], ["O", "16f", 0.2086, 0.0366, 0.6328]], "relaxed_in": "r²SCAN+U (U = 2.7 eV on Mo)", "starting_structure": "a calculated one from the Materials Project"}, "ground_state": {"method": "r²SCAN+U", "program": "dft", "energy_above_hull_meV_per_atom": 0, "magnetic_order": "ferromagnetic"}, "notes_on_the_results": {"notes": ["It was stopped before it finished.", "The remaining notes are on the crystal's structure and ground state.", "The crystal's relaxation began in space group Fd-3m with 22 atoms in the primitive cell, and didn't keep that symmetry."]}, "run_times": {"this_calculation": ["Drawing of randomly displaced supercells: 2 s on 4 vCPUs (AMD EPYC).", "PBEsol+U single point, 4 runs (22 atoms, 3×3×3 k-mesh, spin-polarised): from 9 s (light settings) to 27 s on 4 vCPUs (AMD EPYC), summing to 71 s.", "PBEsol+U single point (22 atoms, 6×6×6 k-mesh, spin-polarised): 22 s on 16 vCPUs (AMD EPYC).", "r²SCAN+U single point, 55 runs (spin-polarised): from 3.4 min (66 atoms, 9 k-points) to 94 min (110 atoms, 16 k-points) on 16 vCPUs, summing to 16 h.", "r²SCAN+U single point, 10 runs (spin-polarised): from 14 min to 3.7 h (both of those: 110 atoms, 6 k-points) on 32 vCPUs, summing to 14 h.", "PBEsol+U search for the lowest filling of the orbitals, 2 runs (22 atoms, 2×2×2 k-mesh, spin-polarised, light settings): 6 to 67 s each on 4 vCPUs (AMD EPYC).", "r²SCAN+U single point, with its SCF unconverged, 12 runs (spin-polarised): from 16 min (88 atoms, 2×2×2 k-mesh) to 53 min (110 atoms, 2×2×2 k-mesh) on 16 vCPUs (AMD EPYC), summing to 6.1 h.", "PBEsol+U relaxation, 2 runs (22 atoms, spin-polarised): 40 s (5×5×5 k-mesh, 2 steps) and 81 s (4×4×4 k-mesh, 8 steps) on 16 vCPUs (AMD EPYC).", "r²SCAN+U single point, out of memory (88 atoms, 2×2×2 k-mesh, spin-polarised): 6 s on 16 vCPUs (AMD EPYC).", "PBEsol+U single point with band energies, 3 runs (22 atoms, 5×5×5 k-mesh, spin-polarised): from 18 s (bands at 17 k-points) to 52 s (bands at 83 k-points) on 16 vCPUs (AMD EPYC), summing to 95 s.", "PBEsol+U DFPT permittivity and Born charges with their ground state, with its SCF unconverged (22 atoms, 75 k-points, spin-polarised): 92 s on 16 vCPUs (AMD EPYC).", "PBEsol+U DFPT permittivity and Born charges with their ground state (22 atoms, 75 k-points, 144-point k-mesh for the field's response in a reduced basis, spin-polarised): 4.8 min on 16 vCPUs (AMD EPYC).", "r²SCAN+U single point, unfinished, 2 runs (110 atoms, 6 k-points, spin-polarised): 5.0 h each on 32 vCPUs (AMD EPYC).", "Together these used 1128 vCPU-hours."]}}